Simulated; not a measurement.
{"material": "amorphous Si₇₉Sr₁₆Mg₅ oxynitride with 54% N", "nominal_atomic_percent": {"Mg": 2.08, "N": 31.59, "O": 26.91, "Si": 32.79, "Sr": 6.64}, "how_its_cells_were_made": "The learned potential PET-MAD-S 1.6 cooled 6 melts of about 101 atoms (starting temperature 3800 to 4300 K) at 84 to 94 K/ps, with its pressure corrected to DFT's, to 45% of their starting temperature, and then to 300 K in a few ps. VASP, in r²SCAN+rVV10 without spin, then relaxed each glass's atoms and volume at 0 K. Springs kept the hot anions from pairing. So fast a quench leaves more disorder than a real glass has, and the composition may really crystallise or unmix.", "cell": "Number 1 of 6. One cell's values scatter about the glass's.", "atoms_in_the_cell": {"Mg": 2, "N": 32, "O": 27, "Si": 33, "Sr": 7}, "structure": {"method": "A learned potential's quench, last relaxed in r²SCAN+rVV10 by our DFT code.", "cubic_cell_side_angstrom": 11.106, "positions_angstrom": {"Mg": [[0.71, 0.51, 9.79], [4.17, 0.39, 7.99]], "N": [[8.04, 2.11, 8.8], [5.69, 0.18, 9.5], [5.48, 4.64, 3.98], [9.17, 8.58, 9.18], [4.13, 10.87, 5.76], [3.08, 0.96, 3.41], [5.43, 2.04, 7.67], [6.78, 0.74, 1.01], [5.92, 2.89, 10.39], [10.62, 4.2, 5.45], [3.98, 4.97, 1.72], [10.58, 9.25, 6.92], [8.82, 8.63, 4.8], [4.98, 2.48, 2.11], [0.39, 9.21, 2.54], [9.9, 9.4, 0.56], [6.16, 6.4, 6.0], [7.19, 9.26, 2.45], [3.84, 0.51, 0.54], [4.12, 8.26, 6.86], [9.3, 7.21, 2.36], [2.08, 2.64, 1.86], [2.65, 3.88, 3.92], [0.61, 0.43, 0.86], [1.19, 5.43, 1.84], [0.4, 7.51, 4.93], [6.93, 3.99, 1.61], [0.09, 7.37, 0.16], [2.43, 9.41, 4.58], [5.41, 5.96, 10.72], [9.55, 6.55, 6.6], [9.95, 1.69, 6.52]], "O": [[2.19, 1.14, 8.56], [0.61, 3.48, 8.27], [5.33, 9.52, 0.49], [7.04, 6.8, 3.45], [4.92, 7.49, 1.83], [8.31, 10.8, 7.35], [10.43, 2.86, 1.66], [3.51, 6.05, 5.33], [10.09, 0.2, 8.82], [0.67, 9.49, 9.52], [5.36, 4.7, 8.36], [3.1, 3.58, 8.2], [1.57, 2.48, 6.28], [2.11, 9.87, 7.36], [7.31, 0.59, 3.77], [4.53, 9.86, 2.99], [4.31, 3.64, 6.02], [0.74, 2.52, 10.56], [7.52, 4.87, 9.67], [8.11, 4.84, 4.87], [1.19, 5.13, 10.22], [1.25, 7.38, 8.13], [9.3, 0.03, 2.39], [8.55, 4.31, 7.4], [9.82, 4.11, 9.83], [2.81, 6.97, 0.26], [0.49, 1.94, 4.21]], "Si": [[10.59, 10.55, 1.56], [4.66, 7.0, 6.06], [9.28, 4.99, 6.09], [3.6, 1.55, 1.79], [8.18, 8.04, 3.38], [8.5, 3.77, 8.91], [4.28, 6.35, 0.77], [11.08, 2.62, 5.72], [10.45, 8.08, 1.58], [2.44, 4.42, 2.24], [9.09, 1.14, 7.82], [1.05, 8.67, 4.02], [3.96, 4.57, 4.76], [6.36, 2.47, 0.96], [5.41, 0.01, 0.04], [3.21, 9.48, 6.21], [0.56, 2.12, 1.06], [10.04, 7.91, 5.75], [1.31, 6.19, 0.36], [0.3, 3.88, 9.8], [6.3, 1.71, 9.11], [5.87, 4.58, 9.93], [4.61, 3.47, 7.61], [10.46, 8.63, 10.26], [0.91, 8.88, 7.89], [5.4, 4.12, 2.35], [6.73, 5.68, 4.61], [9.46, 9.83, 8.1], [3.6, 10.62, 4.15], [5.55, 8.99, 2.02], [2.0, 2.27, 3.67], [7.59, 11.02, 2.34], [1.9, 2.54, 7.86]], "Sr": [[9.4, 11.01, 4.9], [7.63, 6.25, 0.76], [1.23, 5.71, 6.57], [2.53, 9.52, 0.68], [5.76, 1.7, 5.08], [7.53, 6.96, 8.01], [10.06, 4.73, 3.01]]}}, "density": {"method": "The volume that VASP's r²SCAN+rVV10 gave after the learned potential's quench.", "known_error": "It was 4% from the measured density (root mean square) in 45 oxide glasses and dense films.", "g_per_cm3": 2.99}, "thermal_conductivity": {"method": "Calculated by the harmonic theory of Allen and Feldman, in r²SCAN+rVV10 without spin, by our plane-wave PAW DFT code. That relaxed the cell's atoms again at its volume, to 0.003 eV/Å, and found its force constants by perturbation theory, at 500 eV and Γ. They were interpolated to 4×4×4 wavevectors, with the long-ranged forces of the Born charges. A mode's diffusivity sums its couplings to the others by the heat flux, and we gave that sum's delta function a Gaussian's standard deviation of 1.5 meV, which is four spacings of the lower half of the modes. The modes have Bose–Einstein statistics, and the structure is frozen at every temperature. Anharmonicity, the long free paths of sound waves, any electrons' heat and a film's interfaces are left out.", "known_error": "It usually reads low, and it failed its check on films. For about 55 bulk oxide glasses at room temperature, it gave a median 0.8 of the measured value, and 0.65 to 1.1 for eight in ten. About a quarter of those were measured as diffusivities, which we multiplied by our own heat capacities. For 19 oxide and nitride films the median was 0.8 too, but that range was 0.5 to 1.6, and it predicted the changes between one laboratory's films no better than assuming none. In–Zn and In–Ga–Zn oxides read 0.45 to 0.75, and no oxide of Hf or Zr could be checked. Other temperatures are nearly unchecked, and the cold values can be much lower still, as Si₃N₄'s was at 100 K.", "at_300_k_w_per_m_k": 0.888, "along_x_y_and_z_at_300_k_w_per_m_k": [0.866, 0.899, 0.898], "by_temperature_w_per_m_k": {"100 K": 0.391, "150 K": 0.578, "200 K": 0.714, "250 K": 0.813, "300 K": 0.888, "400 K": 0.988, "500 K": 1.05, "600 K": 1.09}}, "dielectric_response": {"method": "Perturbation theory in r²SCAN+rVV10 by our DFT code, on a shifted 2×2×2 mesh, with the ions' part from the harmonic modes at Γ. One soft mode can dominate that part in a cell.", "known_error": "These weren't themselves checked against measurements. In 356 oxide cells both constants were a median 2% above those of a method in VASP, whose static constant erred by about 25% against measured oxides. That one was 1.6 to 1.8 times too high for five of nine films with much La or Zr, and only 0.4 to 0.6 of the four highest measured constants, those of Nb₂O₅, SrTa₂O₆, LaLuO₃ and a bismuth borate.", "electronic_dielectric_constant": 3.17, "static_dielectric_constant": 7.87, "mean_born_charges_e": {"Mg": 2.13, "N": -2.22, "O": -1.89, "Si": 3.05, "Sr": 2.47}}, "run_times": ["r²SCAN+rVV10 relaxation, perturbation theory with a field and Allen–Feldman sums in our DFT code (101 atoms): 363 s on 16 vCPUs (AMD EPYC)."]}